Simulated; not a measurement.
{"formula": "HfMo2Fe9", "space_group": "R-3m", "property": "magnetic moments under pressure", "method": {"name": "r²SCAN, from cells of slightly less and more volume with the shape and atoms relaxed, at 0 K", "program": "dft", "known_error": "In our tests of r²SCAN on three strongly magnetic metals, the net moment's fall with pressure was within 12% of the measured one in two of them, but three times too small in YFe₂, and in 29 crystals whose d ln m/d ln V was 1 or more, another meta-GGA found no magnetic order in half, and typically differed by a factor of two in the rest."}, "notes": ["The values leave out spin–orbit coupling.", "The remaining notes are on the crystal's structure and ground state.", "r²SCAN puts the magnetic metals Cr, Fe and Co too low in energy beside many of their compounds, so one that has been made can seem unstable, most of all where that element is among its competing phases.", "r²SCAN can give a metal moments that are too large, or that the real one lacks, and can choose the wrong order."], "values": {"log_moment_slope_with_log_volume": 0.95, "hydrostatic_bulk_modulus_GPa": 180}, "structure": {"cell": {"a": 4.826, "c": 23.564}, "sites": [["Hf", "3a", 0, 0, 0], ["Mo", "6c", 0, 0, 0.1477], ["Fe", "3b", 0, 0, 0.5], ["Fe", "6c", 0, 0, 0.3331], ["Fe", "18h", 0.1655, 0.8345, 0.2482]], "relaxed_in": "r²SCAN", "starting_structure": "a calculated one from the Alexandria database"}, "ground_state": {"method": "r²SCAN", "program": "dft", "energy_above_hull_meV_per_atom": 135, "magnetic_order": "ferromagnetic"}, "notes_on_the_results": {"notes": ["With 2% less and more volume (steps of 0.02 in ln V), and the shape and atoms relaxed, in the same magnetic order, the pressure changes by +3.76 and −3.45 GPa, which is a bulk modulus of 180 GPa. Each 1% of volume changes a by 0.33% and c by 0.34%.", "The integral of the spin density's size, which is 2.17 μB per atom, changes by −1.94% when squeezed and by +1.86% when stretched, so d ln m/d ln V is 0.95. The net moment changes by −0.259 and +0.232 μB per formula unit."]}, "run_times": {"this_property": ["r²SCAN relaxation in a fixed cell, 5 runs (12 atoms, 500 k-points, spin-polarised): from 21 s (1 step) to 38 s (3 steps) on 16 vCPUs (Intel Xeon), summing to 2.4 min."]}}